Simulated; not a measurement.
{"formula": "Ag4Zn8In", "space_group": "Pmm2", "property": "orbital make-up of the electronic states", "method": {"name": "r²SCAN, with Löwdin's projections of the states", "program": "our DFT code", "known_error": "In our tests on 61 crystals, our DFT code and VASP agreed within 0.05 eV on a centre and 1 point on a share nine times in ten, but another choice of orbitals often changes a share by 10 to 60% of itself, and typically moves a centre by 0.1 eV, or by 0.3 for an early metal's d and 0.7 for a metal's p."}, "notes": ["Our DFT code projects the states on free atoms' orbitals, made orthogonal by Löwdin's method, and our own script averages over energy, so counts and shares are approximate.", "A shell's centre is the mean energy of the middle 80% of its filled states, over all its element's atoms, and its marks are the means around their 10% and 90% points. Its count includes its share of the bonds, so a formally empty shell has one too.", "In our tests against measurement (in arXiv:1505.05245 and arXiv:2007.11150), r²SCAN put the d states of Zn and Cd 1.6 to 3.2 eV too high.", "Energies are from the Fermi level, and states are counted down to −12 eV, or −17 for Zn 3d, In 5s and In 5p. A shell may have gaps between its marks, so its centre is a mean and needn't be a level. Weight in a distant band can pull a mark far out, and the centre too.", "Densities of states are of both spins, and are converged to about 5%, except beside narrow peaks and in dips. Those at the Fermi level are averaged over about 0.1 eV, so beside a steep edge they take in its tail.", "These states are calculated without spin–orbit coupling, which would split In 5p."], "caution": "Some of these results are doubtful; see the notes after them.", "values": {"filled_shells": {"Ag 4d": {"electrons_per_atom": 9.8, "centre_eV": -5.45, "lower_mark_eV": -6.9, "upper_mark_eV": -4.4}, "Zn 3d": {"electrons_per_atom": 10.0, "centre_eV": -7.81, "lower_mark_eV": -8.3, "upper_mark_eV": -7.1}, "In 5s": {"electrons_per_atom": 1.3, "centre_eV": -5.9, "lower_mark_eV": -8.9, "upper_mark_eV": -1.5}, "In 5p": {"electrons_per_atom": 2.6, "centre_eV": -3.4, "lower_mark_eV": -7.5, "upper_mark_eV": -0.7}}, "states_at_the_fermi_level_per_eV_per_atom": 0.24, "mean_states_per_eV_per_atom_in_ranges_from_the_fermi_level": {"−1.5 to 0 eV": 0.28, "−0.3 to 0 eV": 0.25, "0 to 0.3 eV": 0.25, "0 to 1.5 eV": 0.23}, "shares_at_the_fermi_level_percent": {"In 5p": 11, "Ag 4d": 5, "In 5s": 3, "Zn 3d": 1, "the rest": 79}, "states_at_the_fermi_level_per_eV_per_atom_of_its_element": {"Ag 4d": 0.038, "Zn 3d": 0.005, "In 5s": 0.11, "In 5p": 0.34}}, "structure": {"cell": {"a": 2.824, "b": 4.352, "c": 17.31}, "sites": [["Ag", "1a", 0, 0, 0], ["Ag", "1b", 0, 0.5, 0.1876], ["Ag", "1c", 0.5, 0, 0.4221], ["Ag", "1d", 0.5, 0.5, 0.6214], ["Zn", "1a", 0, 0, 0.2836], ["Zn", "1a", 0, 0, 0.5579], ["Zn", "1b", 0, 0.5, 0.4723], ["Zn", "1b", 0, 0.5, 0.8991], ["Zn", "1c", 0.5, 0, 0.1414], ["Zn", "1c", 0.5, 0, 0.8617], ["Zn", "1d", 0.5, 0.5, 0.0467], ["Zn", "1d", 0.5, 0.5, 0.3268], ["In", "1a", 0, 0, 0.7193]], "relaxed_in": "r²SCAN", "starting_structure": "a calculated one from the Alexandria database"}, "ground_state": {"method": "r²SCAN", "program": "our DFT code", "energy_above_hull_meV_per_atom": 51, "magnetic_order": "none"}, "notes_on_the_results": {"notes": ["Within 1.5 eV of the Fermi level the density of states, per eV and atom and averaged over about 0.1 eV, is highest (0.32) at −0.90 eV. Within 1.5 eV of the Fermi level it is lowest (0.18) at +0.95 eV.", "The rest of the states lies in shells that aren't named, such as most elements' outer s, or in no orbital, as between the atoms. At the Fermi level it is so large that the named shells are a poor description. Most metals' empty p shells aren't projected on, so their neighbours' counts and shares take in part of that weight."]}, "run_times": {"this_property": ["Our DFT code, r²SCAN single point with density of states (13 atoms, 312 k-points, 1,380-point k-mesh for the density of states): 2.2 min on 16 vCPUs (Intel Xeon)."]}}